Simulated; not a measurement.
{"formula": "BaAu2GeSe2S2", "space_group": "C2", "property": "Seebeck coefficient against doping and temperature", "of": {"carriers": "holes"}, "method": {"name": "Boltzmann equation at a constant relaxation time, on r²SCAN's bands with spin–orbit coupling and without rVV10", "program": "The DFT code and BoltzTraP2 26.3.1", "known_error": "In our tests on 18 doped crystals with gaps under 1 eV in r²SCAN, it missed 76 measured coefficients by 24 μV/K in the median, and nine in ten by under 100."}, "notes": ["BoltzTraP2 interpolated the bands from 231 k-points that symmetry leaves distinct, and misses further points near the edges by about 1 meV.", "Each mass is that of one parabolic band with as many holes and the same conductivity or Seebeck coefficient. Those are of the holes alone, and count the undoped crystal's own among them.", "The values without an axis are for grains of all orientations side by side. In so low a symmetry the axes are the conductivity's principal ones, which are found anew at each doping and temperature.", "While one sign of carrier conducts, the coefficient depends on how the relaxation time changes with energy, and not on its length. The second set of values has scattering in proportion to the density of states, which in doped crystals missed measurements by more, nearly always falling short, and sometimes had the wrong sign.", "The highest power factor is sought among the dopings of 10¹⁷ to 10²¹ per cm³ that give the coefficient the carriers' own sign, and leave the Fermi level within 0.5 eV of the gap.", "Doping only moves the Fermi level in the static crystal's bands, which is crude at 10²¹ per cm³. Phonon drag and polarons are left out, and whether the crystal can be so doped or so heated isn't calculated."], "caution": "Some of these results are doubtful; see the notes after them.", "values": {"net_doping_per_cm3": [1e+18, 1e+19, 1e+20, 1e+21], "seebeck_coefficient_microvolt_per_K": {"300 K": [434, 240, 82, 16], "600 K": [521, 324, 143, 35], "900 K": [517, 374, 186, 53]}, "seebeck_coefficient_with_scattering_by_density_of_states_microvolt_per_K": {"300 K": [389, 198, 52, -8], "600 K": [472, 276, 100, -13], "900 K": [476, 322, 136, -9]}, "seebeck_coefficient_by_axis_microvolt_per_K": {"best conducting": {"300 K": [434, 239, 81, 12], "600 K": [519, 322, 141, 25], "900 K": [537, 371, 182, 40]}, "second": {"300 K": [431, 237, 79, 18], "600 K": [516, 320, 139, 40], "900 K": [514, 370, 183, 62]}, "third": {"300 K": [450, 256, 94, 23], "600 K": [542, 345, 162, 49], "900 K": [446, 398, 210, 72]}}, "conductivity_over_relaxation_time_1e18_per_ohm_m_s": {"300 K": [0.052, 0.52, 5.0, 32], "600 K": [0.05, 0.49, 4.7, 31], "900 K": [0.05, 0.46, 4.4, 29]}, "conductivity_over_relaxation_time_by_axis_1e18_per_ohm_m_s": {"best conducting": {"300 K": [0.084, 0.84, 8.0, 47], "600 K": [0.08, 0.8, 7.6, 45], "900 K": [0.078, 0.74, 7.0, 41]}, "second": {"300 K": [0.055, 0.55, 5.1, 31], "600 K": [0.051, 0.51, 4.8, 30], "900 K": [0.05, 0.47, 4.4, 28]}, "third": {"300 K": [0.015, 0.16, 1.8, 17], "600 K": [0.017, 0.17, 1.8, 17], "900 K": [0.021, 0.18, 1.8, 16]}}, "undoped_seebeck_coefficient_microvolt_per_K": {"600 K": -105, "900 K": -66}, "undoped_seebeck_coefficient_with_scattering_by_density_of_states_microvolt_per_K": {"600 K": -38, "900 K": 3}, "undoped_seebeck_coefficient_by_axis_microvolt_per_K": {"best conducting": {"600 K": 205, "900 K": 157}, "second": {"600 K": -97, "900 K": -60}, "third": {"600 K": -594, "900 K": -410}}, "undoped_conductivity_over_relaxation_time_1e18_per_ohm_m_s": {"600 K": 0.00051, "900 K": 0.019}, "undoped_conductivity_over_relaxation_time_by_axis_1e18_per_ohm_m_s": {"best conducting": {"600 K": 0.00061, "900 K": 0.022}, "second": {"600 K": 0.00052, "900 K": 0.019}, "third": {"600 K": 0.0004, "900 K": 0.015}}, "undoped_carriers_of_each_sign_per_cm3": {"600 K": 4600000000000000.0, "900 K": 1.9e+17}, "fermi_level_below_the_valence_band_top_eV": {"300 K": [-0.07, 0.0, 0.12, 0.48], "600 K": [-0.19, -0.06, 0.1, 0.47], "900 K": [-0.33, -0.15, 0.06, 0.45]}, "conductivity_mass_in_electron_masses": {"300 K": [0.55, 0.55, 0.57, 0.89], "600 K": [0.57, 0.57, 0.6, 0.92], "900 K": [0.61, 0.61, 0.64, 0.98]}, "seebeck_mass_in_electron_masses": {"300 K": [0.63, 0.63, 0.61, 0.54], "600 K": [0.62, 0.62, 0.61, 0.58], "900 K": [0.61, 0.61, 0.61, 0.6]}, "highest_power_factor_over_relaxation_time_1e10_W_per_m_K2_s": {"300 K": 3.8, "600 K": 9.6, "900 K": 16}, "doping_at_that_power_factor_per_cm3": {"300 K": 4e+19, "600 K": 1e+20, "900 K": 2e+20}, "seebeck_coefficient_at_that_power_factor_microvolt_per_K": {"300 K": 138, "600 K": 145, "900 K": 153}, "gap_of_these_bands_eV": 0.93}, "structure": {"cell": {"a": 10.296, "b": 7.807, "c": 6.536, "beta": 127.5}, "sites": [["Ba", "2a", 0, 0, 0], ["Au", "4c", 0.1781, 0.4825, 0.16], ["Ge", "2b", 0, 0.487, 0.5], ["Se", "4c", 0.1684, 0.6654, 0.4557], ["S", "4c", 0.1619, 0.3191, 0.8477]], "relaxed_in": "r²SCAN+rVV10", "starting_structure": "a calculated one from the Open Quantum Materials Database"}, "ground_state": {"method": "r²SCAN+rVV10", "program": "dft", "energy_above_hull_meV_per_atom": 29, "magnetic_order": "none"}, "notes_on_the_results": {"notes": ["The undoped crystal's own electrons and holes change the coefficient by 10 μV/K or more up to 10¹⁸ per cm³ at 900 K, and the second set's often at heavier doping and lower temperature too. Those values hang on the gap, and on giving electrons and holes the same relaxation time. r²SCAN usually makes a gap too narrow. HSE06 gives these bands a gap of 1.38 eV.", "The bands have a gap of 0.93 eV, against a gap of 0.97 eV without spin–orbit coupling.", "Within 0.3 eV of their top, the valence bands have maxima at the zone-boundary point k = (1, 0, 0) (one valley). Here k is in the reciprocal axes of the conventional cell. Valleys with a barrier of under 15 meV between them count as one.", "The undoped values hang on the gap, and the coefficient above all on the assumption that electrons and holes have the same relaxation time. At 900 K the two sets disagree even in its sign, so the bands alone don't settle it. At 600 K they hold only for a perfect crystal, since a real one's defects can outnumber so few carriers. At 300 K the gap is too wide for the sums to give them.", "The remaining notes are on the crystal's structure and ground state.", "At its size, the gap in r²SCAN+rVV10 is typically 20 to 40% too narrow, by our tests, and can be under half the real one."]}, "run_times": {"this_property": ["r²SCAN single point, 2 runs (8 atoms): 11 s (48 k-points) and 27 s (192 k-points) on 4 vCPUs (AMD EPYC).", "r²SCAN single point with band energies (8 atoms, 108 k-points, bands at 185 k-points): 16 s on 16 vCPUs (AMD EPYC).", "r²SCAN single point with band energies (8 atoms, 108 k-points, bands at 10 k-points): 21 s on 4 vCPUs (AMD EPYC).", "r²SCAN+SOC single point with band energies, 3 runs (8 atoms, 105 k-points): from 33 s (bands at 57 k-points) to 41 s (bands at 107 k-points) on 16 vCPUs (AMD EPYC), summing to 1.8 min.", "BoltzTraP2, band interpolation and Boltzmann transport (8 atoms, 8 bands, 231 irreducible k-points): 5 s on 4 vCPUs (Intel Xeon).", "BoltzTraP2, band interpolation and search for valleys (8 atoms, 8 bands, 231 irreducible k-points): 3 s on 4 vCPUs (Intel Xeon).", "Together these used 38 vCPU-minutes."]}}